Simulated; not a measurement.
{"formula": "Ti2Ge", "space_group": "P6_3/mmc", "property": "relaxed structure and formation energy", "method": {"name": "r²SCAN", "program": "dft", "known_error": "On alloys and other crystals with few anions or none in our tests, it missed measured formation enthalpies by 0.05 eV per atom and volumes by 1.5% on average. Its competing phases and elements may have used any of our builds. Put on one zero, their energies agreed within 0.13 meV per atom in nine of ten, but about one magnetic run in fifty ended in another state."}, "notes": ["A learned potential took the relaxation's first steps, and DFT finished it. No distortion of lower symmetry was looked for, except any that an order of spins or orbitals brings, so the crystal may be unstable against one.", "The hull is built from a list of measured and predicted phases of these elements, in the same method. Most of those were relaxed by a learned potential and then loosely by DFT, which in a few left the potential's cell as it was.", "In our tests the cohesive energies of 22 transition metals missed by 0.4 eV per atom on average, and a compound carries its elements' errors in proportion.", "A label such as Ti1 counts that element's sites, in the structure's order.", "The formation energy is relative to ω-Ti (lower in r²SCAN than its usual form) and diamond Ge."], "caution": "Some of these results are doubtful; see the notes after them.", "values": {"formation_energy_eV_per_atom": -0.608, "energy_above_hull_meV_per_atom": 63, "cohesive_energy_eV_per_atom": 5.02, "band_gap_eV": 0.0, "states_at_fermi_level_per_eV_per_atom": 0.08, "unenhanced_sommerfeld_coefficient_mJ_per_K2_per_mol_of_atoms": 0.2, "density_g_per_cm3": 5.96, "volume_Å3_per_atom": 15.62, "magnetic_order": "antiferromagnetic", "kind_of_order_is_decided_in_this_method": true, "net_moment_μB_per_formula_unit": 0.0, "dimensions_of_bonding": 3, "is_polar": false, "nearest_neighbours_Å": {"Ti–Ge": 2.6, "Ti–Ti": 2.68}, "neighbours": {"Ti1": "8 Ti (2 at 2.68 and 6 at 2.92 Å) and 6 Ge at 2.92 Å", "Ti2": "5 Ge (3 at 2.60 and 2 at 2.68 Å) and 6 Ti at 2.92 Å", "Ge": "11 Ti (3 at 2.60, 2 at 2.68 and 6 at 2.92 Å)"}, "shortest_distances_of_other_pairs_Å": {"Ge–Ge": 3.73}, "lowest_mixture_of_other_formulas": [{"formula": "Ti5Ge3", "space_group": "P6_3/mcm", "share_of_atoms": 0.889, "formation_energy_eV_per_atom": -0.75, "structure_is_from": "the Materials Project"}, {"formula": "Ti", "share_of_atoms": 0.111}], "energy_above_that_mixture_meV_per_atom": 58}, "structure": {"cell": {"a": 4.496, "c": 5.355}, "sites": [["Ti", "2a", 0, 0, 0], ["Ti", "2c", "1/3", "2/3", 0.25], ["Ge", "2d", "1/3", "2/3", 0.75]], "relaxed_in": "r²SCAN", "before_relaxation": {"source": "a calculated one from the Alexandria database", "space_group": "P6_3/mmc", "cell": {"a": 4.507, "c": 5.38}, "sites": [["Ti", "2a", 0, 0, 0], ["Ti", "2c", "1/3", "2/3", 0.25], ["Ge", "2d", "1/3", "2/3", 0.75]]}}, "notes_on_the_results": {"notes": ["The states at the Fermi level are averaged over about 0.1 eV. Its bands overlap so little that this average may be what gives it most of them, so they and the Sommerfeld coefficient are only rough.", "The crystal lies 63 meV per atom above another structure of this formula, one from Alexandria in space group P-62m. That structure has a formation energy of −0.670 eV per atom and 16.2 Å³ per atom, and is listed with 9 atoms in its primitive cell. On its own mesh of k-points, that structure's gap is zero in r²SCAN.", "The relaxed crystal is itself among the listed phases, one built by analogy with a form of Ti₂Sn.", "Only some starts reach its moments, and DFT often gives such a metal moments that the real one lacks, so this one's may not be real.", "It has no gap, as the valence and conduction bands overlap, by at least 0.09 eV."]}, "run_times": {"relaxation_and_ground_state": ["The learned potential PET-MAD, first guess at the structure, which DFT may not use (6 atoms): 12 s on 4 vCPUs (AMD EPYC).", "r²SCAN single point, 15 runs: from 5 s (6 atoms, 5×5×5 k-mesh, spin-polarised) to 29 s (12 atoms, 224 k-points, spin-polarised, light settings) on 4 vCPUs, summing to 2.6 min.", "r²SCAN single point, 2 runs (12 atoms, spin-polarised): 11 s (256 k-points, light settings) and 18 s (605 k-points) on 16 vCPUs.", "r²SCAN relaxation, 3 runs (6 atoms): from 9 s (294 k-points, 5 steps) to 11 s (294 k-points, 4 steps) on 4 vCPUs, summing to 30 s.", "r²SCAN relaxation, 2 runs: 6 s (6 atoms, 1,210 k-points, 4 steps) and 28 s (12 atoms, 324 k-points, spin-polarised, 5 steps) on 16 vCPUs.", "r²SCAN single point with band energies, 3 runs (12 atoms, 605 k-points, spin-polarised): from 17 s (bands at 18 k-points) to 78 s (bands at 357 k-points) on 16 vCPUs, summing to 1.9 min.", "Together these used 60 vCPU-minutes."]}}